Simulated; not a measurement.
{"formula": "Ag5CuF8", "space_group": "I-4", "property": "relaxed structure and formation energy", "method": {"name": "r²SCAN+U (U = 3 eV on Cu)", "program": "dft", "known_error": "On oxides, oxysalts and halides of mono- and divalent Cu in our tests, each left out of the fit of its elements' energies, it missed measured formation enthalpies by 0.02 eV per atom on average. Its competing phases and elements may have used one too. Put on one zero, their energies agreed within 0.13 meV per atom in nine of ten, but about one magnetic run in fifty ended in another state."}, "notes": ["The hull is built from a list of measured and predicted phases of these elements, in the same method. Most of those were relaxed by a learned potential and then loosely by DFT, which in a few left the potential's cell as it was.", "The energies of the metals with a U, and of O₂, F₂ and Cl₂, each have a shift that is fitted to measured formation enthalpies.", "A label such as Ag1 counts that element's sites, in the structure's order.", "The formation energy is relative to fcc Ag, Cu's fitted energy and F₂'s fitted energy.", "Our list of phases has no other structure of this formula, so none was compared.", "r²SCAN+U can choose the wrong magnetic order, or give one to a crystal that really has none.", "Where Cu is beyond divalent, the gap and the moments can be false: r²SCAN with a U gave both to LaCuO₃, whose films are paramagnetic metals (Wang et al., arXiv:2504.07369, 2025)."], "caution": "Some of these results are doubtful; see the notes after them.", "values": {"formation_energy_eV_per_atom": -1.357, "energy_above_hull_meV_per_atom": 15, "band_gap_eV": 0.43, "gap_is_direct": false, "least_direct_gap_eV": 0.78, "density_g_per_cm3": 6.86, "volume_Å3_per_atom": 13.06, "magnetic_order": "ferromagnetic", "kind_of_order_is_decided_in_this_method": false, "net_moment_μB_per_formula_unit": 2.0, "dimensions_of_bonding": 3, "is_polar": false, "nearest_neighbours_Å": {"Cu–F": 1.91, "Ag–F": 2.16}, "neighbours": {"Ag1": "8 F (4 at 2.16 and 4 at 2.76 Å)", "Ag2": "8 F at 2.32 to 2.82 Å and 2 Ag at 3.12 Å", "Cu": "8 F (4 at 1.91 and 4 at 2.76 Å)", "F1": "1 Cu at 1.91 Å and 5 Ag at 2.32 to 2.82 Å", "F2": "5 Ag at 2.16 to 2.76 Å and 1 Cu at 2.76 Å"}, "shortest_distances_of_other_pairs_Å": {"Ag–Cu": 3.43}, "lowest_mixture_of_other_formulas": [{"formula": "Ag3F4", "space_group": "I-42d", "share_of_atoms": 0.5, "formation_energy_eV_per_atom": -1.253, "structure_is_by_analogy": true}, {"formula": "Ag2CuF4", "space_group": "P2_1/c", "share_of_atoms": 0.5, "formation_energy_eV_per_atom": -1.491, "structure_is_from": "our own calculations"}], "energy_above_that_mixture_meV_per_atom": 15}, "structure": {"cell": {"a": 6.764, "c": 7.993}, "sites": [["Ag", "2a", 0, 0, 0], ["Ag", "8g", 0.0816, 0.2416, 0.6215], ["Cu", "2c", 0, 0.5, 0.25], ["F", "8g", 0.0502, 0.2249, 0.2853], ["F", "8g", 0.066, 0.3064, 0.9512]], "relaxed_in": "r²SCAN+U (U = 3 eV on Cu)", "before_relaxation": {"source": "a calculated one from the Alexandria database", "space_group": "I-4", "cell": {"a": 6.925, "c": 8.305}, "sites": [["Ag", "2a", 0, 0, 0], ["Ag", "8g", 0.0642, 0.2397, 0.6199], ["Cu", "2c", 0, 0.5, 0.25], ["F", "8g", 0.0303, 0.2257, 0.2856], ["F", "8g", 0.0576, 0.3061, 0.9402]]}}, "notes_on_the_results": {"notes": ["DFT reaches this structure both by itself and after a learned potential has taken the relaxation's first steps. No distortion of lower symmetry was looked for, except any that an order of spins or orbitals brings, so the crystal may be unstable against one.", "The lowest orders that were compared lie within 1 meV per magnetic atom of each other, so in this method the crystal would order only below about 10 K, if at all, unless other pairs of spins couple more strongly.", "The relaxed crystal is itself among the listed phases, one from Alexandria.", "The magnetic order is undecided, since the lowest states are too close to rank with confidence.", "The gap depends on the order: in r²SCAN+U and on the same k-points, another state, with opposed spins and no net moment, has a gap that is 0.12 eV wider.", "Occupations of the d shells' natural orbitals, out of 1 for each spin, with U = 3 eV on Cu: Cu, majority 1.00 × 2, 0.99 × 3 and minority 1.00 × 3, 0.98, 0.24.", "The electrons with a U may settle in several states, and this is the lowest that a search found in this cell.", "The band gap runs from the top of the valence bands at Γ in the majority spin to the bottom of the conduction bands at the zone-boundary point k = (0, 0, 1) in the other. The least direct gap within one spin lies at the zone-boundary point k = (0.5, 0, 0.5). Here k is in the reciprocal axes of the conventional cell.", "The crystal has moments on Ag, which has no U, and in our tests on such compounds the gap in r²SCAN+U was typically a third of HSE06's."]}, "run_times": {"relaxation_and_ground_state": ["The learned potential PET-MAD, first guess at the structure, which DFT may not use (14 atoms): 14 s on 4 vCPUs (Intel Xeon).", "r²SCAN+U single point, 12 runs (14 atoms): from 13 s (3×3×3 k-mesh, spin-polarised, light settings) to 52 s (192 k-points, spin-polarised) on 4 vCPUs (AMD EPYC), summing to 6.3 min.", "r²SCAN+U single point, 9 runs (spin-polarised): from 17 s (14 atoms, 6×6×6 k-mesh) to 1.8 min (56 atoms, 48 k-points) on 16 vCPUs (AMD EPYC), summing to 7.1 min.", "r²SCAN+U search for the lowest filling of the orbitals, 3 runs (14 atoms, 16 k-points, spin-polarised, light settings): 15 to 30 s each on 4 vCPUs (AMD EPYC), summing to 74 s.", "r²SCAN+U relaxation, 2 runs (14 atoms, spin-polarised): 21 s (4×4×4 k-mesh, 6 steps) and 22 s (108 k-points, 7 steps) on 16 vCPUs (AMD EPYC).", "r²SCAN+U single point with band energies, 2 runs (14 atoms, 192 k-points, spin-polarised): 19 s (bands at 38 k-points) and 31 s (bands at 129 k-points) on 16 vCPUs (AMD EPYC).", "Together these used 2.8 vCPU-hours."]}}